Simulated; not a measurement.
{"formula": "CaPtSb", "space_group": "Pnma", "property": "orbital make-up of the electronic states", "method": {"name": "r²SCAN, with Löwdin's projections of the states", "program": "our DFT code", "known_error": "In our tests on 61 crystals, our DFT code and VASP agreed within 0.05 eV on a centre and 1 point on a share nine times in ten, but another choice of orbitals often changes a share by 10 to 60% of itself, and typically moves a centre by 0.1 eV, or by 0.3 for an early metal's d and 0.7 for a metal's p."}, "notes": ["Our DFT code projects the states on free atoms' orbitals, made orthogonal by Löwdin's method, and our own script averages over energy, so counts and shares are approximate.", "A shell's centre is the mean energy of the middle 80% of its filled states, over all its element's atoms, and its marks are the means around their 10% and 90% points. Its count includes its share of the bonds, so a formally empty shell has one too.", "Energies are from the Fermi level, and states are counted down to −12 eV, or −17 for Sb 5s and Sb 5p. A shell may have gaps between its marks, so its centre is a mean and needn't be a level. Weight in a distant band can pull a mark far out, and the centre too.", "Densities of states are of both spins, and are converged to about 5%, except beside narrow peaks and in dips. Those at the Fermi level are averaged over about 0.1 eV, so beside a steep edge they take in its tail.", "The rest of the states lies in shells that aren't named, such as most elements' outer s, or in no orbital, as between the atoms. Most metals' empty p shells aren't projected on, so their neighbours' counts and shares take in part of that weight.", "The empty d shell of Ca is projected on for the shares, and not for the counts.", "The d shell of Ca is wide enough to take in part of the neighbours' states, so its weight at the Fermi level can be too high.", "These states are calculated without spin–orbit coupling, which would split Pt 5d and Sb 5p."], "caution": "The crystal's structure or ground state is in some doubt; see the notes after the results.", "values": {"filled_shells": {"Pt 5d": {"electrons_per_atom": 9.2, "centre_eV": -3.37, "lower_mark_eV": -4.9, "upper_mark_eV": -1.7}, "Sb 5s": {"electrons_per_atom": 1.7, "centre_eV": -10.03, "lower_mark_eV": -11.1, "upper_mark_eV": -4.5}, "Sb 5p": {"electrons_per_atom": 4.0, "centre_eV": -3.5, "lower_mark_eV": -5.8, "upper_mark_eV": -0.7}}, "states_at_the_fermi_level_per_eV_per_atom": 0.42, "mean_states_per_eV_per_atom_in_ranges_from_the_fermi_level": {"−1.5 to 0 eV": 0.51, "−0.3 to 0 eV": 0.44, "0 to 0.3 eV": 0.36, "0 to 1.5 eV": 0.23}, "shares_at_the_fermi_level_percent": {"Sb 5p": 39, "Pt 5d": 25, "Ca 3d": 24, "Sb 5s": 2, "the rest": 9}, "states_at_the_fermi_level_per_eV_per_atom_of_its_element": {"Ca 3d": 0.3, "Pt 5d": 0.32, "Sb 5s": 0.028, "Sb 5p": 0.49}}, "structure": {"cell": {"a": 7.367, "b": 4.6, "c": 7.903}, "sites": [["Ca", "4c", 0.0075, 0.25, 0.1982], ["Pt", "4c", 0.3037, 0.25, 0.9153], ["Sb", "4c", 0.1872, 0.25, 0.5908]], "relaxed_in": "r²SCAN", "starting_structure": "a calculated one from the Materials Project"}, "ground_state": {"method": "r²SCAN", "program": "our DFT code", "energy_above_hull_meV_per_atom": 0, "magnetic_order": "none"}, "notes_on_the_results": {"notes": ["Within 1.5 eV of the Fermi level the density of states, per eV and atom and averaged over about 0.1 eV, is highest (0.71) at −1.40 eV. Within 1.5 eV of the Fermi level it is lowest (0.091) at +1.35 eV.", "The remaining notes are on the crystal's structure and ground state.", "Learned potentials relaxed some other structures of this formula and put them higher, and DFT didn't calculate them, so one may still be lower."]}, "run_times": {"this_property": ["Our DFT code, r²SCAN single point with density of states, 2 runs (12 atoms, 200 k-points, 1,134-point k-mesh for the density of states): 23 to 32 s each on 16 vCPUs (AMD EPYC).", "Of these, the runs added for the analysis of the shells (methods run: r²SCAN) used 6.1 vCPU-minutes.", "Of these, the runs added for the analysis of the Fermi level (methods run: r²SCAN) used 8.5 vCPU-minutes.", "A calculation may also rest on runs that weren't added for it."]}}